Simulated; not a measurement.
{"formula": "Sr2PdGe", "space_group": "R3m", "property": "band gap", "method": {"name": "HSE06, without phonons or spin–orbit coupling", "program": "dft", "known_error": "In our tests HSE06 closed several narrow gaps, of up to 0.3 eV, and an optical one of 0.75 eV. A zero can also be false where the real crystal has a lower symmetry."}, "structure": {"cell": {"a": 4.402, "c": 24.21}, "sites": [["Sr", "3a", 0, 0, 0], ["Sr", "3a", 0, 0, 0.1636], ["Pd", "3a", 0, 0, 0.415], ["Ge", "3a", 0, 0, 0.7486]], "relaxed_in": "r²SCAN+rVV10", "starting_structure": "a calculated one from the Alexandria database"}, "values": {"band_gap_eV": 0.0}, "ground_state": {"method": "r²SCAN+rVV10", "program": "dft", "energy_above_hull_meV_per_atom": 85, "band_gap_eV": 0.0, "magnetic_order": "none"}, "notes_on_the_results": {"notes": ["The remaining notes are on the crystal's structure and ground state.", "Another structure of this formula, one from Alexandria in space group Amm2, lies 24 meV per atom below the crystal."]}, "run_times": {"this_property": ["HSE06 single point with band energies (4 atoms, 108 k-points, bands at 7 k-points): 23 s on 16 vCPUs (AMD EPYC)."]}}